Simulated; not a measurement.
{"formula": "MnGaIO6", "space_group": "P-31c", "property": "magnetic ground state among collinear orders", "method": {"name": "r²SCAN", "program": "dft", "known_error": "On insulators without a U in our tests, it told rightly whether a magnet has a net moment or is an antiferromagnet in 124 of 135, missed measured ordered moments by 0.4 μB on average, and gave an order to 9 of 22 that really have none. Its competing phases and elements may have used any of our builds. Put on one zero, their energies agreed within 0.13 meV per atom in nine of ten, but about one magnetic run in fifty ended in another state."}, "notes": ["The moments are spins alone, and a site's is that within a sphere whose radius is about 0.4 of its atom's shortest bond.", "The values with spin–orbit coupling rest on a further run, with no atom moved and the spins started along c. All the others leave it out."], "caution": "Some of these results are doubtful; see the notes after them.", "structure": {"cell": {"a": 5.051, "c": 9.275}, "sites": [["Mn", "2b", 0, 0, 0], ["Ga", "2c", "1/3", "2/3", 0.25], ["I", "2d", "2/3", "1/3", 0.25], ["O", "12i", 0.0136, 0.3662, 0.6365]], "relaxed_in": "r²SCAN", "starting_structure": "a calculated one from the Alexandria database"}, "values": {"magnetic_order": "antiferromagnetic", "kind_of_order_is_decided_in_this_method": true, "net_moment_μB_per_formula_unit": 0.0, "site_moments_μB": {"Mn": [4.28, -4.28]}, "with_spin_orbit": {"sizes_of_spin_moments_μB": {"Mn": 4.28}}, "without_it_on_the_same_k_points": {"sizes_of_spin_moments_μB": {"Mn": 4.28}}, "list_of_orders": [{"order": "the ground state's order (spins opposed in all of the Mn–Mn pairs at 4.64 Å and none at 5.05 Å)", "energy_meV_per_magnetic_atom": -12.3}, {"order": "spins opposed in none of the Mn–Mn pairs at 4.64 Å and 2/3 at 5.05 Å", "energy_meV_per_magnetic_atom": -9.6}, {"order": "spins opposed in half of the Mn–Mn pairs at 4.64 Å and 2/3 at 5.05 Å", "energy_meV_per_magnetic_atom": -9.2}, {"order": "spins opposed in all of the Mn–Mn pairs at 4.64 Å and 2/3 at 5.05 Å", "energy_meV_per_magnetic_atom": -8.8}, {"order": "parallel spins", "energy_meV_per_magnetic_atom": 0}]}, "ground_state": {"method": "r²SCAN", "program": "dft", "energy_above_hull_meV_per_atom": 160}, "notes_on_the_results": {"notes": ["By their coarse meshes of k-points, the list's energies can be several meV off.", "Spins are opposed in all of the Mn–Mn pairs at 4.64 Å and in none at 5.05 Å. The spins form alternating (001) layers, 4.6 Å apart.", "This is the lowest state found from seven collinear starts. The list's distances and energies, per Mn, are from rougher runs with fewer k-points, on the structure relaxed from parallel spins. With the full k-points, and relaxed only where that promised a gain, this state lies 12.3 meV per Mn below parallel spins. Relaxing this order promised next to no gain, so its structure is the one to which the parallel start relaxed. The list leaves out further states, from −6.3 up.", "Without a U, the gap in r²SCAN of a compound with moments on an open d shell can be several times too narrow."]}}